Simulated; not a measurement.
{"formula": "Ge4Te3Se", "space_group": "P2/c", "property": "electronic permittivity and Born charges", "method": {"name": "HSE06 perturbation theory, with the ions held, on the structure from r²SCAN+rVV10", "program": "dft", "known_error": "In our tests of HSE06 on 19 crystals without moments, the electronic permittivity was typically 2% from the measured one, and at worst 35% too low."}, "notes": ["The values leave out spin–orbit coupling."], "caution": "Some of these results are doubtful; see the notes after them.", "values": {"electronic_permittivity": null, "refractive_index": null, "principal_refractive_indices": null, "birefringence": null, "reflectance_below_the_gap": null, "electronic_polarisability_Å3_per_formula_unit": null, "electronic_permittivity_tensor": null, "born_charges_e": null}, "structure": {"cell": {"a": 7.178, "b": 8.523, "c": 7.197, "beta": 109.95}, "sites": [["Ge", "4g", 0.2473, 0.1483, 0.4917], ["Ge", "4g", 0.2679, 0.3413, 0.0157], ["Te", "2e", 0, 0.3722, 0.25], ["Te", "2e", 0, 0.8774, 0.25], ["Te", "2f", 0.5, 0.6231, 0.25], ["Se", "2f", 0.5, 0.1377, 0.25]], "relaxed_in": "r²SCAN+rVV10", "starting_structure": "a calculated one from the Alexandria database"}, "ground_state": {"method": "r²SCAN+rVV10", "program": "dft", "energy_above_hull_meV_per_atom": 60, "magnetic_order": "none"}, "notes_on_the_results": {"notes": ["The numbers that follow are only as calculated, and are too unsure to count as results. The response to a field didn't converge with the k-points of our usual mesh, and no finer one was run.", "Electronic permittivity ε∞, with the ions held: 27.34 along b, and from 31.95 to 36.28 in the plane of a and c, with a mean of 31.86. Well below the gap and above the vibrations, the mean gives a refractive index of 5.644, and the birefringence is 0.794.", "Born charges in e, as means over directions: Ge1 +6.26 (principal values +3.61, +7.40 and +7.77), Ge2 +6.64 (principal values +3.66, +7.28 and +8.98), Te1 −5.52 (principal values −8.68, −4.74 and −3.15), Te2 −6.94 (principal values −7.88, −7.52 and −5.41), Te3 −7.39 (principal values −9.23, −7.05 and −5.88), Se −5.95 (principal values −7.98, −6.08 and −3.79).", "Where the gap without exact exchange is narrow or closed, as it is here, HSE06's electronic permittivity can be far off.", "The structure's stability wasn't tested in HSE06. In r²SCAN+rVV10 a vibration at Γ is imaginary, at 98i cm⁻¹.", "The remaining notes are on the crystal's structure and ground state.", "In r²SCAN+rVV10, a gap as narrow as this crystal's is often half the real one, or less."]}, "run_times": {"this_property": ["HSE06 single point (16 atoms, 3×3×3 k-mesh): 26 s on 16 vCPUs (AMD EPYC).", "HSE06 DFPT permittivity and Born charges with their ground state (16 atoms, 3×3×3 k-mesh): 27 min on 32 vCPUs (AMD EPYC).", "Together these used 15 vCPU-hours."]}}